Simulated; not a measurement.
{"title": "On HfF₄(100), one Hf atom takes 2 acac in exchange for the surface's halide", "sort": "ligand exchange", "process": "A model of a step in thermal atomic layer etching. Materials and reagents are varied systematically, so this pair needn't be a known or workable etch.", "surface": "HfF₄(100). The reacting atom is one of the top Hf atoms, chosen for its low coordination. It starts with 6 F as neighbours, of which 1 F is terminal.", "notation": "Each energy is that of its equation's right side less the left, so it's negative where energy is released. What isn't in square brackets is a gas. acac is acetylacetonate.", "series": [{"series": "On fluorides and fluorinated surfaces, a metal atom takes 2 acac in exchange for the surface's halide", "what_changes": "the surface", "here": "HfF₄(100)"}, {"series": "On surfaces of HfF₄, a metal atom takes 2 acac in exchange for the surface's halide", "what_changes": "the face or the site", "here": "HfF₄(100)"}, {"series": "On HfF₄(100), one Hf atom takes 2 of an anionic ligand in exchange for the surface's halide", "what_changes": "the ligand", "here": "acac"}, {"series": "On HfF₄(100), one Hf atom takes one acac after another", "what_changes": "their number", "here": 2}], "method": {"slab": "The slab was cut from the crystal, at r²SCAN+rVV10's lattice, as a stoichiometric and nonpolar one whose ending the learned potential PET-MAD chose. Both its sides were relaxed in r²SCAN+rVV10 before its lowest atoms were held. For this record DFT relaxed all but the 54 held atoms of the slab's 160 (Hf₃₂F₁₂₈), in a periodic cell of 12.51 by 12.51 Å at 104° (1.52 nm²) that is 32.5 Å high.", "dft": "Plane-wave PAW DFT in our DFT code, with a cutoff of 570 eV (around which the plane waves fade out), the Γ point alone, Gaussian smearing of 0.02 eV and a dipole correction. Each gas is one molecule in a box, at the same cutoff. Structures were converged on r²SCAN+rVV10's own forces, to 0.03 eV/Å unless a doubt says otherwise, by our optimiser, in which a learned potential only chooses the next point. Each energy is then a single point with a search for lower electronic states, magnetic ones included. The values in HSE06-D3(BJ), rev-vdW-DF2, RPBE and ωB97M-V are such single points on r²SCAN+rVV10's structures, and not those methods' own minima or saddles. RPBE has no dispersion term, so can put a state that dispersion binds, as it does a large adsorbed molecule, far too high.", "search": "Each changed surface was searched with the potential PET-MAD-S 1.6, learned from r²SCAN without spin, with D3(BJ) added, in 144 to 480 relaxations from random starts, short hot dynamics, ligands placed anew and hops of anions. Only forms in which every ligand is whole and bonded to the reacting atom, and no other metal atom has moved by over 1.6 Å, were counted. Those counts include a deeper search, from new starts and with more moves of anions, for the surface with 2 acac on its Hf atom and 2 F fewer and the surface without its Hf atom and 4 F. For the surface with 2 acac on its Hf atom and 2 F fewer, DFT also relaxed a form that was found from another start, or on the matching slab of Zr. The vacancy was also searched without the limit on moves, which gained 0.1 eV at most. Molecules' shapes and spins were searched with the learned potential OrbMol-v2. DFT relaxed the lowest one or few of each, and its own lowest is given. A lower form may exist.", "crystal": "The bulk crystal is HfF₄ in the space group C2/c, relaxed in r²SCAN+rVV10, with a 3×3×4 mesh of k-points."}, "known_errors": ["This sort missed our check against the temperatures at which chlorosilanes and TiCl₄ begin to etch fluoride powders, which tests only an order. Over 17 cases, the energy of an atom's whole removal from one flat face in r²SCAN+rVV10 put 28 of 38 like pairs (74%) in the measured order, where the mark was 75% and chance gives 50%. Those cases rest on seven slabs, and no other ligand or sort of surface was tested.", "A search with twice the effort and another seed led DFT to a form of one of the changed surfaces over 0.1 eV lower in 11 of 46 repeated cases (by up to 1.33 eV). Those repeats were made without any deeper search. On halides, slabs with 1.5 to 2.1 times the atoms changed 12 cases' energies by 0.076 eV on average (2.1% of their mean size), and by at most 0.22. VASP, on the same structures and where it found the same total moments, changed 26 cases' energies by 0.035 eV on average (1.3% of their mean size), and by at most 0.18. A finer k-mesh changed 24 cases' energies by 0.007 eV on average (0.2% of their mean size), and by at most 0.08.", "With two or more ligands on the atom, one search alone can miss a far lower form. ", "Molecules and crystals passed our check of the changes between like cases, against measured or tabulated enthalpies, which include the vibrations that these energies lack. r²SCAN+rVV10's mean errors, with their shares of the enthalpies' mean size, were 0.17 eV (5%) for 19 sublimations of halides, 0.10 eV (9%) for 13 gaseous dimers and adducts, 0.31 eV (33%) for 9 gas reactions that each exchange two to four F for Cl (half of it from InF₃ alone) and 0.33 eV (35%) for 4 reactions that form gaseous acetylacetonates. In the first two groups its values mostly lie above the enthalpies. On r²SCAN+rVV10's structures the four shares were 4, 8, 50 and 52% in HSE06-D3(BJ); 11, 10, 39 and 46% in rev-vdW-DF2; 43, 42, 41 and 53% in RPBE; 4, 5, 35 and 24% in ωB97M-V.", "Energies are electronic ones, extrapolated to no smearing, with no zero-point, thermal or entropy terms and no spin–orbit coupling. They hold for this slab and coverage, and the slab's size wasn't varied for this case.", "These are differences between minima. No barrier was calculated, nor any decomposition of the ligands, and each gas is the one written molecule, though some would condense or form larger ones."], "doubts": ["Some of these results are doubtful; see the notes after them."], "values": [{"quantity": "energy to take up the last ligand from its acid", "definition": "[the surface with 1 acac on its Hf atom and 1 F fewer] + Hacac → [the surface with 2 acac on its Hf atom and 2 F fewer] + HF", "eV": {"r²SCAN+rVV10": -0.5, "HSE06-D3(BJ)": -0.46, "rev-vdW-DF2": -0.22, "RPBE": 1.15, "ωB97M-V": -0.63}, "agreement": "The 4 methods with dispersion agree on the sign, and span 0.41 eV, or 82% of r²SCAN+rVV10's value. RPBE, without dispersion, has the opposite sign to r²SCAN+rVV10."}, {"quantity": "energy for the atom to leave with its ligands", "definition": "[the surface with 2 acac on its Hf atom and 2 F fewer] → [the surface without its Hf atom and 4 F] + HfF₂(acac)₂", "eV": {"r²SCAN+rVV10": 4.82, "HSE06-D3(BJ)": 4.36, "rev-vdW-DF2": 3.55, "RPBE": -0.08, "ωB97M-V": 4.91}, "agreement": "The 4 methods with dispersion agree on the sign, and span 1.36 eV, or 28% of r²SCAN+rVV10's value. RPBE, without dispersion, has the opposite sign to r²SCAN+rVV10."}, {"quantity": "energy for the atom to leave as its plain halide", "definition": "[the starting surface] → [the surface without its Hf atom and 4 F] + HfF₄", "eV": {"r²SCAN+rVV10": 3.65, "HSE06-D3(BJ)": 3.23, "rev-vdW-DF2": 2.69, "RPBE": 0.81, "ωB97M-V": 3.69}, "agreement": "The 4 methods with dispersion agree on the sign, and span 1.00 eV, or 27% of r²SCAN+rVV10's value. RPBE, without dispersion, has the same sign as r²SCAN+rVV10."}, {"quantity": "energy of the whole removal from this site", "definition": "[the starting surface] + 2 Hacac → [the surface without its Hf atom and 4 F] + HfF₂(acac)₂ + 2 HF", "eV": {"r²SCAN+rVV10": 3.07, "HSE06-D3(BJ)": 2.67, "rev-vdW-DF2": 2.34, "RPBE": 0.99, "ωB97M-V": 2.93}, "agreement": "The 4 methods with dispersion agree on the sign, and span 0.73 eV, or 24% of r²SCAN+rVV10's value. RPBE, without dispersion, has the same sign as r²SCAN+rVV10."}, {"quantity": "energy of the whole removal from the bulk crystal", "definition": "[one Hf atom's share of the bulk crystal] + 2 Hacac → HfF₂(acac)₂ + 2 HF", "eV": {"r²SCAN+rVV10": 2.15, "HSE06-D3(BJ)": 1.83, "rev-vdW-DF2": 1.63, "RPBE": 0.67, "ωB97M-V": 2.01}, "agreement": "The 4 methods with dispersion agree on the sign, and span 0.52 eV, or 24% of r²SCAN+rVV10's value. RPBE, without dispersion, has the same sign as r²SCAN+rVV10."}, {"quantity": "energy to take up the last ligand from another reagent", "definition": "[the surface with 1 acac on its Hf atom and 1 F fewer] + Sn(acac)₂ → [the surface with 2 acac on its Hf atom and 2 F fewer] + SnF(acac)", "eV": {"r²SCAN+rVV10": -0.73, "HSE06-D3(BJ)": -0.69, "rev-vdW-DF2": -0.48, "RPBE": 0.58, "ωB97M-V": -0.78}, "agreement": "The 4 methods with dispersion agree on the sign, and span 0.30 eV, or 41% of r²SCAN+rVV10's value. RPBE, without dispersion, has the opposite sign to r²SCAN+rVV10."}, {"quantity": "energy of the whole removal from this site by that reagent", "definition": "[the starting surface] + 2 Sn(acac)₂ → [the surface without its Hf atom and 4 F] + HfF₂(acac)₂ + 2 SnF(acac)", "eV": {"r²SCAN+rVV10": 2.61, "HSE06-D3(BJ)": 2.22, "rev-vdW-DF2": 1.82, "RPBE": -0.15, "ωB97M-V": 2.63}, "agreement": "The 4 methods with dispersion agree on the sign, and span 0.81 eV, or 31% of r²SCAN+rVV10's value. RPBE, without dispersion, has the opposite sign to r²SCAN+rVV10."}], "states": {"about": "All of these are r²SCAN+rVV10's, unless a key names another method. An atom's number is its place in the cell, and a bonded neighbour is any atom within about 1.3 times the sum of the covalent radii. A slab's gap and edges are those of the whole thin slab at its k-points, surface states and underside included, so they aren't the material's own. Where a molecule has no bound empty level, its LUMO is a state of its box. The dipole is the whole cell's, and is positive where its positive end is on top. Numbers differ from state to state. Positions are those of the reacting atom, its ligands and their bonded neighbours, or of the atoms around a vacancy, with the vacuum along +z.", "each": [{"state": "the starting surface", "formula": "Hf₃₂F₁₂₈", "bonded_neighbours_Å": {"Hf30": "F148 1.87, F128 2.01, F134 2.02, F117 2.02, F139 2.04, F109 2.11"}, "bonds_that_tie_it_to_the_surface_Å": {"Hf30": [2.01, 2.02, 2.02, 2.04, 2.11]}, "bader_charges_e": {"Hf30": 2.91}, "gap_eV": {"r²SCAN+rVV10": 6.05, "HSE06-D3(BJ)": 7.61}, "band_edges_from_the_vacuum_eV": {"r²SCAN+rVV10": {"highest_filled": -10.83, "lowest_empty": -4.78}, "HSE06-D3(BJ)": {"highest_filled": -11.99, "lowest_empty": -4.38}}, "dipole_e_Å": 0.0, "positions_Å": "Hf30 4.20 6.51 17.83; F109 5.38 6.00 16.17; F117 4.10 4.52 18.15; F128 5.95 7.34 18.35; F134 3.69 8.34 17.14; F139 2.76 6.08 16.46; F148 3.32 6.80 19.46"}, {"state": "the surface with 1 acac on its Hf atom and 1 F fewer", "formula": "Hf₃₂C₅H₇O₂F₁₂₇", "other_starts_relaxed_by_dft_lie_higher_by_eV": [0.0, 0.1, 0.29], "bonded_neighbours_Å": {"Hf30": "O160 2.04, O166 2.04, F134 2.05, F128 2.06, F117 2.07, F109 2.09, F139 2.11"}, "bonds_that_tie_it_to_the_surface_Å": {"Hf30": [2.05, 2.06, 2.07, 2.09, 2.11]}, "ligands'_bonds_to_metal_atoms_Å": ["acac: O160–Hf30 2.04, O166–Hf30 2.04"], "rise_from_its_starting_place_Å": 0.04, "bader_charges_e": {"Hf30": 2.89, "O160": -1.23, "O166": -1.24, "sum over the ligands": -0.51}, "gap_eV": {"r²SCAN+rVV10": 3.62, "HSE06-D3(BJ)": 4.54}, "dipole_e_Å": 1.01}, {"state": "the surface with 2 acac on its Hf atom and 2 F fewer", "formula": "Hf₃₂C₁₀H₁₄O₄F₁₂₆", "other_starts_relaxed_by_dft_lie_higher_by_eV": [0.35, 0.42, 0.44, 0.58], "bonded_neighbours_Å": {"Hf30": "O173 1.99, O159 2.04, F109 2.07, F117 2.08, F146 2.08, F128 2.09, F139 2.10"}, "bonds_that_tie_it_to_the_surface_Å": {"Hf30": [2.07, 2.08, 2.08, 2.09, 2.1]}, "ligands'_bonds_to_metal_atoms_Å": ["acac: O159–Hf30 2.04, O165–Hf21 2.04", "acac: O173–Hf30 1.99, O179–Hf24 2.10"], "rise_from_its_starting_place_Å": -0.02, "bader_charges_e": {"Hf30": 2.9, "O159": -1.27, "O165": -1.26, "O173": -1.27, "O179": -1.26, "sum over the ligands": -1.14}, "gap_eV": {"r²SCAN+rVV10": 3.38, "HSE06-D3(BJ)": 4.18}, "band_edges_from_the_vacuum_eV": {"r²SCAN+rVV10": {"highest_filled": -6.63, "lowest_empty": -3.25}, "HSE06-D3(BJ)": {"highest_filled": -7.1, "lowest_empty": -2.93}}, "dipole_e_Å": 1.57, "positions_Å": "Hf21 7.61 8.64 17.96; Hf24 2.96 2.72 17.81; Hf30 4.26 6.53 17.81; F109 5.39 6.07 16.15; F117 4.15 4.45 17.85; F128 5.63 8.11 17.81; F139 2.78 6.00 16.42; F146 3.37 8.26 17.07; O159 5.71 6.02 19.15; C160 6.17 5.33 20.13; C161 5.23 4.40 20.83; C162 7.49 5.44 20.55; C163 8.45 6.30 20.00; C164 9.76 6.48 20.69; O165 8.28 6.96 18.92; H166 4.23 4.82 20.86; H167 5.57 4.17 21.84; H168 5.19 3.46 20.27; H169 7.78 4.86 21.41; H170 9.85 7.53 20.99; H171 10.57 6.28 20.00; H172 9.85 5.84 21.57; O173 2.92 6.73 19.27; C174 1.99 6.79 20.18; C175 1.81 8.10 20.84; C176 1.24 5.69 20.56; C177 1.32 4.40 20.01; C178 0.64 3.26 20.70; O179 1.96 4.19 18.94; H180 2.77 8.56 21.06; H181 1.30 8.77 20.14; H182 1.20 8.02 21.74; H183 0.57 5.83 21.39; H184 -0.24 2.96 20.13; H185 1.31 2.40 20.72; H186 0.33 3.53 21.70"}, {"state": "Hacac", "formula": "C₅H₈O₂", "bonded_neighbours_Å": {"H1": "O8 1.03"}, "bader_charges_e": {"H1": 0.65, "O8": -1.2}}, {"state": "HF", "formula": "HF", "bonded_neighbours_Å": {"H1": "F2 0.92"}, "bader_charges_e": {"H1": 0.72, "F2": -0.72}}, {"state": "the surface without its Hf atom and 4 F", "formula": "Hf₃₁F₁₂₄", "other_starts_relaxed_by_dft_lie_higher_by_eV": [0.05, 0.13, 0.31], "bonded_neighbours_Å": {"F136": "Hf30 1.91", "F115": "Hf24 1.88", "Hf21": "F126 1.88, F138 1.89, F108 2.01, F109 2.11, F125 2.13, F112 2.14", "Hf24": "F115 1.88, F140 1.89, F141 2.03, F116 2.07, F121 2.11, F130 2.13", "Hf29": "F143 1.86, F129 2.03, F123 2.05, F128 2.06, F127 2.06, F137 2.08", "Hf22": "F52 2.02, F50 2.03, F112 2.04, F53 2.04, F45 2.08, F118 2.08, F111 2.09", "F126": "Hf21 1.88", "Hf25": "F139 1.88, F131 1.91, F122 2.13, F141 2.14, F117 2.15, F114 2.16, F108 2.20"}, "gap_eV": {"r²SCAN+rVV10": 5.8, "HSE06-D3(BJ)": 7.39}, "dipole_e_Å": -0.1, "positions_Å": "Hf21 -1.84 -3.47 17.81; Hf22 -2.16 -6.42 15.01; Hf24 2.93 2.53 17.92; Hf25 -0.41 0.39 17.89; Hf29 2.57 10.26 16.90; F115 2.97 4.06 19.01; F126 -1.27 -4.56 19.22; F136 2.88 6.15 16.21"}, {"state": "HfF₂(acac)₂", "formula": "HfC₁₀H₁₄O₄F₂", "bonded_neighbours_Å": {"Hf1": "F2 1.92, F3 1.92, O4 2.08, O24 2.08, O10 2.16, O18 2.16"}, "bader_charges_e": {"Hf1": 2.81, "F2": -0.72, "F3": -0.72, "O4": -1.26, "O10": -1.26, "O18": -1.26, "O24": -1.26}, "homo_lumo_gap_eV": {"r²SCAN+rVV10": 3.67, "HSE06-D3(BJ)": 4.49}, "positions_Å": "Hf1 9.68 7.57 11.35; F2 10.94 6.13 11.23; F3 8.15 6.63 12.02; O4 10.15 8.31 13.24; C5 10.85 9.28 13.69; C6 10.76 9.50 15.17; C7 11.67 10.09 12.90; C8 11.84 9.88 11.52; C9 12.80 10.74 10.75; O10 11.24 8.98 10.86; H11 11.38 10.32 15.51; H12 11.04 8.58 15.68; H13 9.72 9.70 15.43; H14 12.23 10.87 13.38; H15 13.56 10.11 10.31; H16 13.27 11.50 11.37; H17 12.26 11.22 9.93; O18 8.48 9.35 11.08; C19 8.05 9.97 10.06; C20 7.34 11.26 10.33; C21 8.20 9.51 8.75; C22 8.78 8.28 8.43; C23 8.85 7.81 7.02; O24 9.29 7.49 9.30; H25 7.02 11.76 9.42; H26 8.00 11.92 10.89; H27 6.48 11.06 10.96; H28 7.80 10.10 7.94; H29 8.40 8.51 6.32; H30 8.34 6.84 6.94; H31 9.89 7.64 6.75"}, {"state": "HfF₄", "formula": "HfF₄", "bonded_neighbours_Å": {"Hf1": "F5 1.89, F2 1.89, F4 1.89, F3 1.89"}, "bader_charges_e": {"Hf1": 2.78, "F5": -0.69}}, {"state": "Sn(acac)₂", "formula": "SnC₁₀H₁₄O₄", "bonded_neighbours_Å": {"Sn1": "O8 2.15, O22 2.15, O2 2.26, O16 2.26"}, "bader_charges_e": {"Sn1": 1.45, "O22": -1.25}}, {"state": "SnF(acac)", "formula": "SnC₅H₇O₂F", "bonded_neighbours_Å": {"Sn1": "F2 1.96, O9 2.13, O3 2.13"}, "bader_charges_e": {"Sn1": 1.44, "F2": -0.76, "O9": -1.25}}]}, "notes_on_the_results": {"doubts": ["In the surface with 2 acac on its Hf atom and 2 F fewer the ligands come within 2.9 Å of their periodic images, so its energy is that of a crowded layer."]}, "run_times": ["r²SCAN+rVV10 relaxation in our DFT code, with the learned potential PET-MAD choosing the steps, 18 runs (155 to 186 atoms): 59 to 200 s each on 16 vCPUs (AMD EPYC).", "r²SCAN+rVV10 single point in our DFT code, with a search for lower electronic states, 18 runs (155 to 186 atoms): 144 to 491 s each on 16 vCPUs (AMD EPYC, AMD EPYC 9755).", "search for low forms with the learned potential PET-MAD and D3(BJ), 5 runs (155 to 186 atoms): 1,876 to 5,680 s each on 16 vCPUs (AMD EPYC, Intel Xeon).", "search for low forms with the learned potential PET-MAD and D3(BJ), 3 runs (155 to 160 atoms): 2,916 to 3,122 s each on 32 vCPUs (AMD EPYC).", "rev-vdW-DF2 single point in our DFT code, with a search for lower electronic states, 5 runs (155 to 186 atoms): 68 to 167 s each on 16 vCPUs (AMD EPYC, Intel Xeon).", "RPBE single point in our DFT code, with a search for lower electronic states, 5 runs (155 to 186 atoms): 55 to 126 s each on 16 vCPUs (AMD EPYC, Intel Xeon).", "HSE06-D3(BJ) single point in our DFT code, with a search for lower electronic states, 3 runs (155 to 173 atoms): 26 to 31 s each on one H200.", "ωB97M-V single point in our DFT code, with a search for lower electronic states, 3 runs (155 to 173 atoms): 72 to 98 s each on one H200.", "HSE06-D3(BJ) single point in our DFT code, with a search for lower electronic states, 2 runs (155 to 186 atoms): 26 to 36 s each on one H100.", "ωB97M-V single point in our DFT code, with a search for lower electronic states, 2 runs (155 to 186 atoms): 77 to 87 s each on one H100.", "search for a molecule's low forms with the learned potential OrbMol-v2, 6 runs (2 to 31 atoms): 16 to 932 s each on 8 vCPUs (AMD EPYC, Intel Xeon).", "r²SCAN+rVV10 relaxation of a molecule in our DFT code, with the learned potential OrbMol-v2 choosing the steps, 6 runs (2 to 31 atoms): 12 to 823 s each on 16 vCPUs (AMD EPYC).", "r²SCAN+rVV10 single point of a molecule in our DFT code, with a search for lower electronic states, 4 runs (2 to 16 atoms): 32 to 57 s each on 8 vCPUs (AMD EPYC).", "rev-vdW-DF2 single point of a molecule in our DFT code, with a search for lower electronic states, 4 runs (2 to 16 atoms): 18 to 34 s each on 8 vCPUs (AMD EPYC).", "RPBE single point of a molecule in our DFT code, with a search for lower electronic states, 4 runs (2 to 16 atoms): 9 to 20 s each on 8 vCPUs (AMD EPYC).", "HSE06-D3(BJ) single point of a molecule in our DFT code, with a search for lower electronic states, 5 runs (5 to 31 atoms): 11 to 19 s each on one H200.", "ωB97M-V single point of a molecule in our DFT code, with a search for lower electronic states, 4 runs (15 to 31 atoms): 21 to 32 s each on one H200.", "HSE06-D3(BJ) single point of a molecule in our DFT code, with a search for lower electronic states (2 atoms): 19 s on 8 vCPUs (AMD EPYC).", "ωB97M-V single point of a molecule in our DFT code, with a search for lower electronic states (2 atoms): 66 s on 8 vCPUs (AMD EPYC).", "r²SCAN+rVV10 single point of a molecule in our DFT code, with a search for lower electronic states, 2 runs (29 to 31 atoms): 47 to 74 s each on 16 vCPUs (AMD EPYC).", "rev-vdW-DF2 single point of a molecule in our DFT code, with a search for lower electronic states, 2 runs (29 to 31 atoms): 32 to 45 s each on 16 vCPUs (AMD EPYC).", "RPBE single point of a molecule in our DFT code, with a search for lower electronic states, 2 runs (29 to 31 atoms): 17 to 28 s each on 16 vCPUs (AMD EPYC).", "ωB97M-V single point of a molecule in our DFT code, with a search for lower electronic states (5 atoms): 17 s on one H100.", "r²SCAN+rVV10 single point of the bulk crystal in our DFT code, with a search for lower electronic states (30 atoms): 32 s on 16 vCPUs (AMD EPYC).", "rev-vdW-DF2 single point of the bulk crystal in our DFT code, with a search for lower electronic states (30 atoms): 13 s on 16 vCPUs (AMD EPYC).", "RPBE single point of the bulk crystal in our DFT code, with a search for lower electronic states (30 atoms): 12 s on 16 vCPUs (AMD EPYC).", "HSE06-D3(BJ) single point of the bulk crystal in our DFT code, with a search for lower electronic states (30 atoms): 26 s on one H200.", "ωB97M-V single point of the bulk crystal in our DFT code, with a search for lower electronic states (30 atoms): 43 s on one H200."]}